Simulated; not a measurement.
{"formula": "BaTm2ZnO5", "space_group": "Pnma", "property": "the electronic and static permittivities, Born charges and optical vibrations at Γ", "method": {"name": "the dielectric response, starting from the crystal as relaxed in r²SCAN+D3", "program": "our DFT code", "run_in": "r²SCAN+D3", "as_run": ["Our DFT code calculated the response to a field and the vibrations at Γ by perturbation theory in r²SCAN+D3, for the relaxed crystal."], "by_quantity": ["birefringence: r²SCAN+D3, of the electrons alone, at long wavelengths; in size", "refractive index: r²SCAN+D3, of the electrons alone, at long wavelengths"], "in_general": "Perturbation theory gives the electronic permittivity and, except in most magnets, the Born charges. Where it can't take the ground state's functional, another stands in. Harmonic vibrations give the ions' part. Against measurements, r²SCAN's electronic permittivity was typically 5% off (HSE06's 2%), at worst 31% high or 66% low, and the top frequency 3%. Across 120 crystals, r²SCAN's static permittivity was typically 4% off below 20, and 21% above. Our DFT code gives the electrons' response and force constants. A repeat uses VASP. Our own scripts take slopes where runs give only forces or Berry phases, impose symmetry and sum rules, find the modes, and apply Gonze and Lee's formulas.", "caveats": ["Our PAW files hold the 4f electrons of Tm in the core, as those of a trivalent ion, so its 4f moments and levels are left out unless a method treats that shell by name."]}, "notes": ["Our DFT code calculated the response to a field and the vibrations at Γ by perturbation theory in r²SCAN+D3, for the relaxed crystal."], "values": {"electronic_permittivity": 4.18, "static_permittivity": 17.5, "refractive_index": 2.045, "birefringence": 0.017, "lowest_optical_vibration_at_Γ_in_cm⁻¹": 56, "highest_vibration_at_Γ_without_the_longitudinal_shift_in_cm⁻¹": 627, "highest_vibration_at_Γ_with_the_longitudinal_shift_in_cm⁻¹": 627}, "structure": {"cell": {"a": 12.13, "b": 5.624, "c": 6.94}, "sites": [["Ba", "4c", 0.1005, 0.25, 0.0783], ["Tm", "4c", 0.2078, 0.25, 0.622], ["Tm", "4c", 0.4256, 0.25, 0.9015], ["Zn", "4c", 0.3487, 0.25, 0.3093], ["O", "4c", 0.3979, 0.25, 0.5791], ["O", "8d", 0.0655, 0.5006, 0.6648], ["O", "8d", 0.2245, 0.5004, 0.3623]], "relaxed_in": "r²SCAN+D3", "starting_structure": "a measured one from the Crystallography Open Database"}, "notes_on_the_results": {"notes": ["Electronic permittivity ε∞, with the ions held: 4.22 along a, 4.18 along b and 4.15 along c, with a mean of 4.18. Well below the gap and above the vibrations, the mean gives a refractive index of 2.045, and the birefringence is 0.017.", "Born charges in e, as means over directions, with their range over an element's sites: Ba +2.79, Tm +3.66 to +3.77, Zn +2.06, O −2.48 to −2.41.", "Static permittivity, with the ions free and the cell held: 16.6 along a, 18.6 along b and 17.1 along c, with a mean of 17.5. Of the 13.3 that the ions add to the mean, 1.94 comes from the vibration at 286 cm⁻¹ (kinetic energy 81% O and 12% Tm), 1.73 from that at 231 cm⁻¹ (90% O) and 1.63 from that at 301 cm⁻¹ (80% O and 15% Zn). The lowest vibration that adds 0.1 or more is at 94 cm⁻¹ (62% Ba and 33% Tm), and adds 0.25. The polar vibrations' mean frequency, weighted by what each adds and taken over inverse squares, is 190 cm⁻¹.", "Optical vibrations at Γ, without the longitudinal shift, run from 56 to 627 cm⁻¹, and number 105. The lowest one's kinetic energy is 54% Tm, 21% Ba and 16% O, and the highest one's 99% O. With the field that a long polar wave brings, the polar vibrations reach 625 cm⁻¹ at most, so the highest frequency is still the 627 of one that isn't polar."]}, "run_times": {"this_calculation": ["Our DFT code, r²SCAN+D3 DFPT Γ-point phonons, permittivity and Born charges with their ground state (36 atoms, 24 k-points, 96-point k-mesh for the field's response in a reduced basis): 31 min on 16 vCPUs (Intel Xeon)."]}}